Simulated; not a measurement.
{"formula": "LiAlSi2O6", "space_group": "C2/c", "property": "surface energy and band edges", "of": {"face": "(1 0 0)", "termination": "half a plane of LiAl, with O at 0.97 Å beneath it as cut"}, "method": {"name": "r²SCAN on a slab", "program": "dft"}, "notes": ["The cut leaves half of one plane on each side, and a face that ends in a whole plane can have very different values.", "The cut breaks 13.7 Al–O (1.82 to 2.00 Å) and 13.7 Li–O (2.08 to 2.27 Å) bonds per nm², for the two new faces together.", "The slab is bare and stoichiometric. A learned potential (PET-OMat) chose its cut and starting positions, from which r²SCAN relaxed it, with its middle held.", "The remaining notes are on the crystal's structure and ground state.", "The gap in r²SCAN is typically 20 to 30% too narrow, by our tests."], "caution": "Some of these results are doubtful; see the notes after them.", "structure": {"cell": {"a": 9.495, "b": 8.388, "c": 5.221, "beta": 110.42}, "sites": [["Li", "4e", 0, 0.2284, 0.25], ["Al", "4e", 0, 0.5929, 0.25], ["Si", "8f", 0.2061, 0.0937, 0.7416], ["O", "8f", 0.1095, 0.4171, 0.1416], ["O", "8f", 0.1348, 0.2673, 0.6997], ["O", "8f", 0.1441, 0.0158, 0.4367]], "relaxed_in": "r²SCAN", "starting_structure": "a measured one from the Crystallography Open Database", "slab": {"atoms": 100, "thickness_A": 22.2, "surface_cell": {"a": 5.22, "b": 8.39, "gamma": 90.0}}}, "values": {"surface_energy_J_per_m2": null, "ionisation_energy_eV": null, "electron_affinity_eV": null}, "ground_state": {"method": "r²SCAN", "program": "dft", "energy_above_hull_meV_per_atom": 7, "magnetic_order": "none"}, "notes_on_the_results": {"notes": ["More than 3.5 Å below the face, neighbouring atoms move 0.9 Å against each other as the slab relaxes, so it may no longer be a piece of this crystal. So its figures are unreliable, and none is given as a value."], "on_the_method": {"known_error": "None applies, since it gives no value."}}, "run_times": {"this_property": ["The learned potential PET-OMat, first guess at the structure, which DFT may not use (20 atoms): 9 s on 4 vCPUs (Intel Xeon).", "The learned potential PET-OMat, screening and relaxations of candidate slabs, 4 runs: from 3.1 min (at most 128 atoms, 1 face) to 11 min (at most 128 atoms, 13 faces) on 16 vCPUs, summing to 24 min.", "r²SCAN relaxation in a fixed cell, 6 runs (cell with vacuum): from 15 s (40 atoms, 12 k-points, 5 steps) to 95 s (100 atoms, 8 k-points, 9 steps) on 16 vCPUs (Intel Xeon), summing to 3.8 min.", "r²SCAN single point, 8 runs (cell with vacuum): from 7 s (60 atoms, 4 k-points) to 40 s (100 atoms, 12 k-points) on 16 vCPUs, summing to 3.3 min.", "r²SCAN single point, 4 runs: from 8 s (20 atoms, 72 k-points) to 22 s (40 atoms, 6 k-points, cell with vacuum) on 4 vCPUs, summing to 61 s.", "r²SCAN single point with band energies, 3 runs (cell with vacuum): from 39 s (60 atoms, 16 k-points, bands at 29 k-points) to 75 s (100 atoms, 12 k-points, bands at 20 k-points) on 16 vCPUs (Intel Xeon), summing to 3.1 min.", "r²SCAN single point with band energies, 2 runs (20 atoms, bands at 1 k-point): 7 s (30 k-points) and 8 s (36 k-points) on 4 vCPUs (Intel Xeon).", "HSE06 single point with band energies (20 atoms, 30 k-points, bands at 1 k-point): 11 s on 16 vCPUs (Intel Xeon).", "HSE06 single point, 2 runs (cell with vacuum): 32 s (60 atoms, 4 k-points) and 40 s (40 atoms, 6 k-points) on 16 vCPUs (Intel Xeon).", "Together these used 9.5 vCPU-hours.", "These runs were for 4 cuts of its faces together."]}}